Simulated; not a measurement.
{"material": "amorphous Hf₃₇Al₃₆Zr₂₇ oxide", "family": "amorphous high-κ oxides", "design": {"base": "Zr", "second": "Hf", "second_percent": 37, "third": "Al", "third_percent": 36, "fourth": null, "fourth_percent": 0, "nitrogen": 0}, "nominal_atomic_percent": {"Al": 12.77, "Hf": 13.12, "O": 64.54, "Zr": 9.57}, "method": "One cell of this glass, which learned potentials quenched from the melt and DFT then relaxed. One cell's values scatter about the glass's. Springs kept the hot anions from pairing. So fast a quench leaves more disorder than a real glass has, and the composition may really crystallise or unmix. VASP then calculated the cells in r²SCAN+rVV10 at one k-point, without spin. A cell counts as relaxed if no force is over 0.15 eV/Å. A learned potential proposes how the ions follow a strain or a field, and directions in which it slides are pinned. That can leave one cell's modulus a fifth too high. The moduli are Voigt's averages, an upper bound. Neighbours are counted within 1.32 times the cation's usual distance to its three nearest anions, and their means are over the cations. The mean bond length averages each kind of bond's median. The formation energy is from the elements' crystals and molecules, whose runs had their own cutoff and k-meshes, with no correction. The electrons' responses are plain r²SCAN's. The spectrum is of independent electrons on a finer mesh, with the empty bands raised by HSE06's shift. Tauc's line is fitted where α is 30,000 to 200,000 per cm, and no gap is given where it ends well below the cells' lowest transitions. The index is at 633 nm, from ε∞ in a finite field, with that spectrum's dispersion.", "check_against_measurements": {"summary": "Against measurements on dense films and bulk glasses of oxides and oxynitrides, this method's mean error, and its root-mean-square error in a change, were: density 1% low and 5% (45 cases); Young's modulus 18% low and 21% (29 cases); index 1% high and 3% (34 cases); dielectric constant κ 3% low and 37% (76 cases); Tauc gap 13% low and 23% (31 cases, and 1 with no value). Over amorphous materials of all sorts, they were 1% high and 2% for 50 bond lengths, and 1% high and 13% for 53 coordination numbers. No formation energy or thermal conductivity was compared.", "properties": {"density": {"bar": "met", "least_change_taken_as_resolved": "12%"}, "Young's modulus": {"bar": "missed, with an error in a change of 21% (23% among films), against a bar of 11% and 64% for predicting no change", "least_change_taken_as_resolved": "26%"}, "refractive index": {"bar": "missed, with an error in a change of 4.1% among films, against a bar of 3.5% and 19% for predicting no change", "least_change_taken_as_resolved": "7%"}, "dielectric constant κ": {"bar": "missed, with an error in a change of 37% (45% among films), against a bar of 15% and 90% for predicting no change", "least_change_taken_as_resolved": "57%"}, "Tauc gap": {"bar": "missed, with an error in a change of 23%, against a bar of 9% and 39% for predicting no change", "least_change_taken_as_resolved": "26%"}, "mean bond length": {"bar": "missed, with an error in a change of 2.7% among films, against a bar of 2% and 22% for predicting no change", "least_change_taken_as_resolved": "4%"}, "mean coordination number": {"bar": "missed, with an error in a change of 13% (15% among films), against a bar of 10% and 69% for predicting no change", "least_change_taken_as_resolved": "17%"}}}, "atoms_in_the_cell": {"Al": 14, "Hf": 13, "O": 67, "Zr": 10}, "density_g_per_cm3": 6.397, "youngs_modulus_gpa": 174.198, "mean_coordination": 5.946, "mean_bond_length_angstrom": 2.032, "formation_energy_ev_per_atom": -3.553, "bulk_modulus_gpa": 158.655, "shear_modulus_gpa": 66.134, "failures": [], "structure_from_the_learned_potential": {"cubic_cell_side_angstrom": 10.677, "positions_angstrom": {"Al": [[5.916, 10.234, 4.781], [1.204, 3.79, 9.705], [7.794, 7.117, 7.777], [6.671, 2.365, 7.826], [8.245, 1.946, 10.535], [2.372, 5.211, 5.812], [1.898, 6.974, 3.783], [0.519, 2.317, 6.709], [10.569, 10.282, 9.961], [5.937, 6.273, 10.475], [10.619, 4.23, 4.501], [1.659, 9.968, 3.854], [5.917, 9.774, 8.154], [3.43, 10.101, 6.506]], "Hf": [[0.743, 8.489, 6.914], [8.634, 10.409, 7.23], [3.175, 2.592, 7.842], [0.163, 7.032, 0.192], [3.005, 10.159, 9.561], [3.34, 2.086, 4.601], [8.275, 4.752, 9.65], [1.574, 4.714, 1.954], [5.021, 7.143, 5.795], [10.396, 5.536, 7.432], [6.641, 2.049, 2.822], [5.457, 10.38, 1.089], [6.816, 7.894, 2.646]], "O": [[1.379, 0.305, 10.466], [0.487, 7.629, 4.793], [6.533, 6.25, 1.496], [1.187, 2.404, 8.433], [3.865, 4.171, 0.897], [2.648, 4.451, 8.737], [1.267, 3.023, 0.698], [3.578, 0.506, 7.884], [6.722, 1.418, 0.582], [1.459, 5.186, 4.223], [5.115, 2.784, 8.491], [6.823, 0.608, 7.898], [6.018, 0.105, 3.076], [4.995, 9.146, 6.733], [2.096, 1.667, 6.161], [10.301, 4.413, 9.099], [0.009, 10.378, 3.287], [0.706, 4.087, 6.373], [4.379, 0.399, 5.245], [6.266, 3.761, 1.82], [8.644, 3.445, 0.651], [3.43, 1.76, 10.056], [7.337, 9.311, 1.181], [7.283, 6.755, 9.435], [5.067, 8.466, 1.785], [3.219, 6.706, 5.056], [5.111, 9.815, 9.718], [9.759, 9.58, 5.738], [0.968, 6.82, 2.076], [7.92, 2.742, 9.011], [3.407, 10.123, 0.96], [7.439, 8.878, 7.931], [4.322, 6.534, 7.574], [1.925, 9.682, 5.615], [8.347, 5.289, 7.693], [6.901, 3.226, 6.366], [6.263, 4.585, 10.043], [4.271, 6.798, 10.381], [9.285, 0.584, 10.628], [7.537, 0.148, 5.375], [10.38, 9.813, 8.287], [2.811, 3.336, 3.01], [1.485, 5.443, 0.02], [9.501, 7.436, 6.972], [9.475, 5.352, 5.356], [9.667, 1.398, 6.742], [10.296, 4.46, 2.714], [7.868, 3.561, 3.764], [10.24, 8.97, 0.459], [1.576, 6.425, 6.911], [9.165, 5.977, 0.511], [2.138, 8.188, 10.366], [2.51, 8.858, 7.949], [0.409, 7.044, 8.846], [5.593, 5.519, 4.467], [10.59, 2.452, 4.671], [3.419, 3.774, 6.017], [7.064, 6.804, 6.172], [8.051, 6.378, 3.545], [8.518, 1.099, 2.781], [5.87, 8.477, 4.38], [8.571, 8.799, 3.351], [3.256, 6.078, 2.51], [5.181, 2.797, 4.023], [2.392, 0.797, 3.282], [2.449, 8.593, 3.15], [4.597, 1.63, 1.623]], "Zr": [[9.214, 7.527, 4.864], [4.641, 4.516, 2.837], [2.815, 6.573, 8.869], [3.219, 7.865, 1.362], [2.542, 1.506, 1.274], [9.483, 0.798, 4.565], [9.113, 10.032, 1.806], [7.36, 4.785, 5.384], [8.312, 4.824, 2.129], [5.092, 2.981, 10.637]]}}, "structure_relaxed_by_dft": {"cubic_cell_side_angstrom": 10.672, "positions_angstrom": {"Al": [[5.918, 10.236, 4.781], [1.202, 3.778, 9.699], [7.802, 7.117, 7.772], [6.664, 2.365, 7.821], [8.237, 1.942, 10.525], [2.382, 5.219, 5.805], [1.889, 6.971, 3.775], [0.523, 2.312, 6.699], [10.559, 10.275, 9.958], [5.935, 6.273, 10.468], [10.63, 4.223, 4.499], [1.651, 9.96, 3.848], [5.908, 9.767, 8.147], [3.413, 10.096, 6.51]], "Hf": [[0.736, 8.488, 6.908], [8.626, 10.412, 7.237], [3.179, 2.597, 7.832], [0.166, 7.036, 0.189], [3.008, 10.168, 9.553], [3.34, 2.081, 4.589], [8.272, 4.751, 9.639], [1.599, 4.712, 1.941], [5.022, 7.143, 5.795], [10.401, 5.526, 7.427], [6.63, 2.049, 2.825], [5.456, 10.374, 1.087], [6.803, 7.887, 2.653]], "O": [[1.374, 0.298, 10.464], [0.487, 7.626, 4.789], [6.501, 6.242, 1.5], [1.193, 2.401, 8.429], [3.836, 4.154, 0.902], [2.646, 4.448, 8.735], [1.271, 3.024, 0.693], [3.588, 0.517, 7.878], [6.716, 1.412, 0.574], [1.464, 5.19, 4.219], [5.112, 2.791, 8.487], [6.812, 0.607, 7.903], [6.016, 0.104, 3.078], [4.978, 9.135, 6.738], [2.105, 1.668, 6.158], [10.299, 4.407, 9.096], [0.004, 10.367, 3.285], [0.718, 4.085, 6.366], [4.378, 0.395, 5.247], [6.253, 3.751, 1.814], [8.633, 3.436, 0.65], [3.437, 1.745, 10.055], [7.324, 9.293, 1.181], [7.289, 6.746, 9.428], [5.058, 8.472, 1.814], [3.22, 6.717, 5.047], [5.102, 9.802, 9.714], [9.737, 9.572, 5.738], [0.958, 6.808, 2.075], [7.919, 2.742, 9.001], [3.405, 10.116, 0.96], [7.43, 8.869, 7.916], [4.327, 6.528, 7.574], [1.911, 9.69, 5.606], [8.348, 5.289, 7.682], [6.908, 3.212, 6.358], [6.257, 4.586, 10.038], [4.27, 6.802, 10.381], [9.269, 0.575, 10.616], [7.528, 0.164, 5.375], [10.365, 9.801, 8.288], [2.803, 3.334, 3.015], [1.491, 5.444, 0.012], [9.502, 7.428, 6.97], [9.479, 5.341, 5.35], [9.662, 1.401, 6.746], [10.302, 4.443, 2.713], [7.872, 3.555, 3.762], [10.23, 8.962, 0.459], [1.583, 6.427, 6.908], [9.165, 5.968, 0.512], [2.127, 8.183, 10.357], [2.501, 8.885, 7.934], [0.405, 7.03, 8.837], [5.598, 5.529, 4.464], [10.605, 2.445, 4.673], [3.423, 3.78, 6.014], [7.068, 6.801, 6.165], [8.053, 6.371, 3.542], [8.51, 1.094, 2.786], [5.872, 8.48, 4.393], [8.557, 8.799, 3.352], [3.256, 6.082, 2.505], [5.175, 2.811, 4.014], [2.396, 0.786, 3.28], [2.439, 8.588, 3.142], [4.598, 1.624, 1.633]], "Zr": [[9.203, 7.526, 4.862], [4.654, 4.534, 2.841], [2.81, 6.556, 8.872], [3.222, 7.876, 1.356], [2.544, 1.509, 1.281], [9.474, 0.797, 4.57], [9.101, 10.027, 1.809], [7.368, 4.779, 5.384], [8.334, 4.815, 2.128], [5.088, 2.98, 10.639]]}}, "run_times": ["melt and quench on the learned potential PET-MAD-S 1.6 (with VASP's single points, to correct its pressure), 6 runs (96 to 104 atoms): 3,012 to 7,185 s each on 4 vCPUs (AMD EPYC, Intel Xeon).", "r²SCAN+rVV10 relaxation in VASP, 6 runs (96 to 104 atoms): 297 to 1,511 s each on 16 vCPUs (AMD EPYC, Intel Xeon).", "r²SCAN response to a field in VASP, 4 runs (96 to 101 atoms): 1,464 to 1,770 s each on 16 vCPUs (AMD EPYC).", "r²SCAN+rVV10 force constants in VASP, 4 runs (96 to 101 atoms): 452 to 807 s each on 16 vCPUs (AMD EPYC, Intel Xeon).", "r²SCAN+rVV10 elastic constants in VASP, 6 runs (96 to 104 atoms): 718 to 1,250 s each on 16 vCPUs (AMD EPYC).", "HSE06 levels in VASP, 4 runs (96 to 101 atoms): 173 to 317 s each on 16 vCPUs (AMD EPYC).", "r²SCAN optical spectrum in VASP, 4 runs (96 to 101 atoms): 500 to 770 s each on 16 vCPUs (AMD EPYC, Intel Xeon)."]}